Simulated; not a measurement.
{"formula": "IrHBr4", "space_group": "C2/c", "property": "effective masses", "method": {"name": "r²SCAN+rVV10 without spin–orbit coupling or phonons, as the bare bands' conductivity masses, averaged over each edge's carriers at 300 K", "program": "The DFT code and BoltzTraP2 26.3.1"}, "notes": ["A carrier's mass is the harmonic mean over directions.", "The distance to the next band is the least at one k-point, among the states within 0.1 eV of the edge.", "Spin–orbit coupling on its heavy atoms can change the masses markedly.", "Coordinates of k are in the reciprocal axes of the conventional cell.", "The remaining notes are on the crystal's structure and ground state.", "In our tests on compounds of Rh, Ir, Pd, Pt or Au with oxygen or a halogen, the gap in r²SCAN+rVV10 was typically 30 to 50% narrower than HSE06's, which may itself be too wide."], "caution": "Some of these results are doubtful; see the notes after them.", "values": {"electron_mass_mₑ": 1.5, "electron_masses_by_direction_mₑ": {"along [101]": 0.57, "at 4° from [10−1]": 10, "along b": 11}, "electron_mass_within_layers_mₑ": 1.1, "electron_density_of_states_mass_mₑ": 3.6, "effective_density_of_conduction_states_at_300_K_per_cm3": 1.7e+20, "conduction_bottom_at": "zone-boundary point k = (0, 1, 0)", "distance_to_the_next_conduction_band_eV": 0.04, "hole_mass_mₑ": 3.8, "hole_masses_by_direction_mₑ": {"at 11° from [10−1]": 1.6, "at 6° from [101]": 9.9, "along b": 14}, "hole_mass_within_layers_mₑ": 2.8, "hole_density_of_states_mass_mₑ": 6.6, "effective_density_of_valence_states_at_300_K_per_cm3": 4.3e+20, "valence_top_at": "near k = (0.54, 0, −0.02)", "distance_to_the_next_valence_band_eV": 0.0}, "structure": {"cell": {"a": 5.884, "b": 17.375, "c": 6.438, "beta": 95.07}, "sites": [["Ir", "4e", 0, 0.0517, 0.25], ["H", "4e", 0, 0.6477, 0.25], ["Br", "8f", 0.2322, 0.0492, 0.5932], ["Br", "8f", 0.2404, 0.1542, 0.1092]], "relaxed_in": "r²SCAN+rVV10", "starting_structure": "a calculated one from the Alexandria database"}, "ground_state": {"method": "r²SCAN+rVV10", "program": "dft", "energy_above_hull_meV_per_atom": 56, "magnetic_order": "none"}, "notes_on_the_results": {"on_the_method": {"known_error": "We have no test on bands as narrow as its holes', whose masses depend strongly on the functional, and whose real carriers often hop as small polarons."}}, "run_times": {"this_property": ["r²SCAN+rVV10 single point with band energies, 5 runs (12 atoms, 36 k-points): from 8 s (bands at 64 k-points) to 31 s (bands at 320 k-points) on 16 vCPUs (Intel Xeon), summing to 80 s.", "r²SCAN+rVV10 single point with band energies (12 atoms, 36 k-points, bands at 1 k-point): 10 s on 4 vCPUs (Intel Xeon).", "BoltzTraP2, band interpolation and Boltzmann transport (12 atoms, 8 bands, 574 irreducible k-points): 5 s on 4 vCPUs (AMD EPYC).", "Together these used 22 vCPU-minutes."]}}